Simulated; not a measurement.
{"property": "hyperfine couplings of a paramagnetic defect, as ESR and ENDOR would see them", "host": "wurtzite ZnO", "formula": "ZnO", "defect": "Re on a site of Zn", "symbol": "Re_Zn", "charge": 3, "spin_S": "1", "method": "Every coupling is calculated by DFT, and not measured, in the plane-wave PAW program VASP 6.6.1 (a patched build), with the tensors as in Szász, Hornos, Marsman and Gali (Phys. Rev. B 88, 075202). Each is under its method's name: the screened hybrid HSE06; DD-PBE0, an unscreened hybrid with a share of 1/ε∞ = 0.229 of exact exchange (with ε∞ from r²SCAN in our DFT code); the meta-GGA r²SCAN; or the GGA PBEsol. With less exact exchange a trapped carrier tends to spread further. The cell has 140 sites, on r²SCAN's lattice from our DFT code, with the Γ point alone, a cutoff of 400 eV and the PAW files O, Re_pv and Zn_GW. The starting structure and the spin came from an earlier search over sites, shapes and spins, in r²SCAN and HSE06 in our DFT code. HSE06 relaxed it at that spin, aiming at forces under 0.05 eV/Å. Each method was then made self-consistent at that one structure and spin, from HSE06's orbitals. To show the one k-point's error, which is probably smaller in the hybrids, PBEsol was also run on a 2×2×2 Monkhorst–Pack mesh. The contact term includes VASP's perturbative term for the core's polarisation at O and Re, which VASP finds with a GGA's potential in every method. It leaves out the frozen core's polarisation at Zn. No quadrupole coupling is given for Re, as the field gradient there depends too much on the PAW file or on spin–orbit coupling. No zero-field splitting is given, since this method can't give one for spins on heavier atoms or on separate anions. The calculation is scalar-relativistic, with no spin–orbit coupling, and so has no g shift and no orbital term. It has no vibrations either. Nuclear spins, moments and abundances are from EasySpin's table, after Stone (IAEA INDC(NDS)-0658 and 0650). For Zn the quadrupole moment is from Stone's later table (INDC(NDS)-0833).", "lab_check": "For transition-metal guests' own nuclei, the method missed its check against 28 measured couplings: HSE06's median error in a coupling's size was 39%, with 8 within 30%. DD-PBE0's was 39%, r²SCAN's 51% and PBEsol's 48%. Even the 16 d³ and d⁵ ions of V to Fe, which have little orbital moment, were all too small in size in HSE06, by 30 to 57%. The 5 d⁷ and d⁸ ions of Co, Ni and Cu, whose orbital term is left out, were all too large, by 15 to 216%. For nuclei other than transition-metal guests' own, the method passed its check against 73 measured couplings of 45 centres: HSE06's median error in a coupling's size was 7%, with 65 within 30%. DD-PBE0's was 7%, r²SCAN's 10% and PBEsol's 19%. HSE06's median error in 16 measured quadrupole couplings' sizes was 8%, and 58 of 71 centres had the point group of their source's model. Signs weren't checked, and many of the measured values were read from abstracts or from others' tables. Another 8 measured centres have no finished calculation.", "known_error": "In tests in HSE06 on a few centres, the largest coupling of the atom with the most spin changed by up to 7% in a cell twice as large (5 centres, in SiC, AlN, Si₃N₄ and HfO₂), by up to 3% with a higher cutoff and finer grids (9 centres), and by under 1% when relaxed further (10). In the first two of those tests, weaker couplings changed by up to 11% and 6%. All of those were at the Γ point. For five more centres in smaller cells of InGaZnO₄, In₂O₃ and ZnO, three of them at a mean-value point, the higher cutoff and finer grids changed none by over 4%. In narrower gaps the spin reaches further, and the errors are larger: for Se⁺ in Si, in PBEsol, 512 sites on a mesh changed the nearest Si's coupling by about 20%, and a weaker one by over a factor of two. Each PAW file was tested on a few small radicals or free ions, against all-electron X2C in PySCF in the same functional, with the coupling's operator by our own code. Each isotope below has VASP's error in a for the worst test with s-like spin, and for the worst with pure p or d spin, whose a comes from polarisation alone, where there was such a test. Those errors are percentages of the all-electron HSE06 value, and a positive one lies on the side away from zero. With p or d spin, much of r²SCAN's and PBEsol's difference from HSE06 in a is this error in the core's treatment, so b and the atoms' spins compare the functionals more fairly. The field gradients weren't tested in that way. Quadrupole couplings of B, Zn, Ga, Ge and In may be somewhat off. Searching 47 defects again, with three times the random moves, found a state that was over 0.1 eV lower at 5 of their 154 stable charges (3%), all in oxides.", "definitions": "Couplings are for H = S·A·I, with the state's whole spin S, and include the sign of the isotope's magnetic moment. The isotropic part a is the contact term. The axial part b is half of the dipolar principal value of largest size, so an axial tensor has a + 2b along its axis and a − b across it. At g = 2, 28.0 MHz splits a line by 1 mT. Vzz is the electric field gradient's principal value of largest size, and η is |Vxx − Vyy|/|Vzz|. In the methods other than HSE06, b and Vzz are from the principal values whose axes lie nearest to HSE06's. An atom's spin is the net spin, in electrons, of all the space that is nearer to it than to any other atom, so a vacancy's is shared among its neighbours. The parts by angular momentum are those within its PAW sphere, which misses much of a diffuse orbital and can take in some of a neighbour's. Places are in Å from the defect's middle. They and the axes are in the Cartesian frame of the primitive cell below. A small v is a vacancy.", "notes": ["Spin lies in the d shell of Re. Except in high-spin d⁵ and octahedral d³, the missing orbital term can change its couplings by up to a factor of three, or even their sign.", "No a is given for Re. ", "Re's b may be too large, through its PAW file."], "structure_in_HSE06": {"in_words": "One Re lies 0.32 Å from a 4-fold site of Zn, with 5 O at 1.86 to 2.10 Å. Of the host's other atoms, these have drawn apart: O–Zn from 1.98 to 3.28 Å.", "atoms_as_element_x_y_z_spin": ["Re 0.00 0.00 0.00 1.48", "O -1.60 -0.93 -0.19 0.09", "O 1.60 -0.93 -0.19 0.09", "O 0.00 1.85 -0.18 0.09", "O 0.00 0.00 2.00 0.12", "O 0.00 0.00 -2.10 0.04"]}, "spin_on_all_atoms_by_element": {"HSE06": {"O": 0.46, "Re": 1.48, "Zn": 0.06}, "DD-PBE0": {"O": 0.47, "Re": 1.47, "Zn": 0.07}, "r²SCAN": {"O": 0.49, "Re": 1.43, "Zn": 0.08}, "PBEsol": {"O": 0.55, "Re": 1.33, "Zn": 0.12}, "PBEsol on the mesh": {"O": 0.55, "Re": 1.34, "Zn": 0.11}}, "isotopes": {"¹⁸⁷Re": {"I": "5/2", "γ/2π_MHz/T": 9.817, "Q_barn": 2.07, "natural_abundance_percent": 62.6, "tests_on_radicals": {"with pure d spin": {"all_electron_a_in_HSE06_MHz": -1908, "VASP's_error_percent": {"HSE06": -3, "r²SCAN": 2, "PBEsol": 18}}}}, "¹⁷O": {"I": "5/2", "γ/2π_MHz/T": -5.774, "Q_barn": -0.0256, "natural_abundance_percent": 0.038, "tests_on_radicals": {"with s-like spin": {"all_electron_a_in_HSE06_MHz": -275, "VASP's_error_percent": {"HSE06": 3, "r²SCAN": 15, "PBEsol": 6}}, "with pure p spin": {"all_electron_a_in_HSE06_MHz": -58.8, "VASP's_error_percent": {"HSE06": 5, "r²SCAN": 69, "PBEsol": 19}}, "VASP's_error_in_b_in_HSE06_percent": 2}}, "⁶⁷Zn": {"I": "5/2", "γ/2π_MHz/T": 2.669, "Q_barn": 0.122, "natural_abundance_percent": 4.1, "tests_on_radicals": {"with s-like spin": {"all_electron_a_in_HSE06_MHz": 577, "VASP's_error_percent": {"HSE06": -2, "r²SCAN": -1, "PBEsol": 0}}, "VASP's_error_in_b_in_HSE06_percent": 3}}}, "about_the_shells": "No symmetry was imposed on the runs. The approximate point group has those of the crystal's operations that keep the nearby atoms within 0.07 Å (0.2 Å in a flexible network, if its bonds match), and the main spins and their couplings within 15%, in HSE06 or on a mesh if one was run. Spins and tensors are averaged over it, since the supercell and its k-point often have less symmetry than the defect. Where they split like nuclei by more than that, the group found is too low. A shell is the nuclei of one element that lie about as far from the defect's middle and whose principal values match within about 5% of the largest, by symmetry or by chance. Its values are their mean, and its place, neighbours and axis are those of one of them. Only the defect's own atoms, those with the most spin and the most strongly coupled are given, and none that lies nearly as close to the defect's image in the next cell. The values are for one frozen structure, whose spin can be gathered on fewer atoms than ESR finds. A real centre that hops or tunnels between like distortions shows their average, and one on another of the host's sites may differ.", "approximate_point_group": "C3v", "shells": [{"nucleus": "¹⁸⁷Re", "count": 1, "role": "the defect's own and the one with the most spin in HSE06", "place_Å": "0.00 0.00 0.00", "neighbours": "5 O at 1.86 to 2.10 Å", "spin_on_each_atom": {"HSE06": 1.476, "DD-PBE0": 1.467, "r²SCAN": 1.426, "PBEsol": 1.333, "PBEsol on the mesh": 1.342}, "spin_in_its_sphere_in_HSE06": {"s": 0.016, "p": 0.007, "d": 1.512}, "axial_b_MHz": {"HSE06": 115, "DD-PBE0": 114, "r²SCAN": 101, "PBEsol": 105, "PBEsol on the mesh": 106}, "axis_of_b_in_HSE06": "0.00 0.00 1.00"}, {"nucleus": "¹⁷O", "count": 3, "place_Å": "1.60 -0.93 -0.19", "from_the_nearest_atom_with_the_most_spin_Å": 1.86, "neighbours": "1 Re at 1.86 Å and 3 Zn at 2.12 to 2.23 Å", "spin_on_each_atom": {"HSE06": 0.089, "DD-PBE0": 0.09, "r²SCAN": 0.093, "PBEsol": 0.101, "PBEsol on the mesh": 0.101}, "spin_in_its_sphere_in_HSE06": {"s": 0.001, "p": 0.043}, "isotropic_a_MHz": {"HSE06": -2.75, "DD-PBE0": -2.67, "r²SCAN": -6.92, "PBEsol": -1.53, "PBEsol on the mesh": -1.44}, "core's_part_of_a_in_HSE06_MHz": 4.15, "axial_b_MHz": {"HSE06": -8.09, "DD-PBE0": -8.06, "r²SCAN": -7.7, "PBEsol": -7.54, "PBEsol on the mesh": -7.59}, "principal_values_in_HSE06_MHz": [-18.9, 6.51, 4.17], "axis_of_b_in_HSE06": "0.11 -0.07 0.99", "quadrupole_coupling_eQVzz/h_MHz": {"HSE06": 4.09, "DD-PBE0": 4.06, "r²SCAN": 3.97, "PBEsol": 3.6, "PBEsol on the mesh": 3.59}, "η_in_HSE06": 0.6}, {"nucleus": "⁶⁷Zn", "count": 3, "place_Å": "1.70 -0.98 -2.41", "from_the_nearest_atom_with_the_most_spin_Å": 3.11, "neighbours": "4 O at 1.90 to 2.23 Å", "spin_on_each_atom": {"HSE06": 0.01, "DD-PBE0": 0.01, "r²SCAN": 0.012, "PBEsol": 0.015, "PBEsol on the mesh": 0.015}, "spin_in_its_sphere_in_HSE06": {"s": 0.005, "p": 0.003, "d": 0.002}, "isotropic_a_MHz": {"HSE06": 9.97, "DD-PBE0": 10.3, "r²SCAN": 12.6, "PBEsol": 15.6, "PBEsol on the mesh": 15.5}, "axial_b_MHz": {"HSE06": 0.34, "DD-PBE0": 0.35, "r²SCAN": 0.33, "PBEsol": 0.38, "PBEsol on the mesh": 0.38}, "principal_values_in_HSE06_MHz": [10.7, 9.65, 9.6], "axis_of_b_in_HSE06": "-0.41 0.23 0.88", "quadrupole_coupling_eQVzz/h_MHz": {"HSE06": 36.0, "DD-PBE0": 36.0, "r²SCAN": 35.4, "PBEsol": 35.1, "PBEsol on the mesh": 34.9}, "η_in_HSE06": 0.32}, {"nucleus": "¹⁷O", "count": 1, "place_Å": "0.00 0.00 2.00", "from_the_nearest_atom_with_the_most_spin_Å": 2.0, "neighbours": "1 Re at 2.00 Å and 3 Zn at 2.09 Å", "spin_on_each_atom": {"HSE06": 0.122, "DD-PBE0": 0.123, "r²SCAN": 0.127, "PBEsol": 0.133, "PBEsol on the mesh": 0.133}, "spin_in_its_sphere_in_HSE06": {"s": 0.001, "p": 0.072}, "isotropic_a_MHz": {"HSE06": -3.59, "DD-PBE0": -3.43, "r²SCAN": -10.1, "PBEsol": -1.71, "PBEsol on the mesh": -1.66}, "core's_part_of_a_in_HSE06_MHz": 6.55, "axial_b_MHz": {"HSE06": 5.36, "DD-PBE0": 5.31, "r²SCAN": 4.86, "PBEsol": 4.91, "PBEsol on the mesh": 4.94}, "principal_values_in_HSE06_MHz": [-8.95, -8.95, 7.12], "axis_of_b_in_HSE06": "0.00 0.00 1.00", "quadrupole_coupling_eQVzz/h_MHz": {"HSE06": -2.67, "DD-PBE0": -2.61, "r²SCAN": -2.44, "PBEsol": -2.04, "PBEsol on the mesh": -2.01}, "η_in_HSE06": 0.0}, {"nucleus": "¹⁷O", "count": 1, "place_Å": "0.00 0.00 -2.10", "from_the_nearest_atom_with_the_most_spin_Å": 2.1, "neighbours": "3 Zn at 1.98 to 1.99 Å and 1 Re at 2.10 Å", "spin_on_each_atom": {"HSE06": 0.037, "DD-PBE0": 0.038, "r²SCAN": 0.041, "PBEsol": 0.042, "PBEsol on the mesh": 0.042}, "spin_in_its_sphere_in_HSE06": {"s": -0.001, "p": 0.002}, "isotropic_a_MHz": {"HSE06": 2.36, "DD-PBE0": 2.22, "r²SCAN": -1.32, "PBEsol": 1.2, "PBEsol on the mesh": 1.34}, "core's_part_of_a_in_HSE06_MHz": 0.27, "axial_b_MHz": {"HSE06": 1.81, "DD-PBE0": 1.76, "r²SCAN": 1.34, "PBEsol": 1.4, "PBEsol on the mesh": 1.42}, "principal_values_in_HSE06_MHz": [5.99, 0.55, 0.55], "axis_of_b_in_HSE06": "0.00 0.00 1.00", "quadrupole_coupling_eQVzz/h_MHz": {"HSE06": -1.27, "DD-PBE0": -1.22, "r²SCAN": -1.1, "PBEsol": -0.81, "PBEsol on the mesh": -0.78}, "η_in_HSE06": 0.0}, {"nucleus": "⁶⁷Zn", "count": 3, "place_Å": "0.00 1.88 2.90", "from_the_nearest_atom_with_the_most_spin_Å": 3.46, "neighbours": "4 O at 1.95 to 2.09 Å", "spin_on_each_atom": {"HSE06": 0.006, "DD-PBE0": 0.007, "r²SCAN": 0.008, "PBEsol": 0.011, "PBEsol on the mesh": 0.011}, "spin_in_its_sphere_in_HSE06": {"s": 0.002, "p": 0.002, "d": 0.002}, "isotropic_a_MHz": {"HSE06": 4.27, "DD-PBE0": 4.47, "r²SCAN": 6.04, "PBEsol": 8.09, "PBEsol on the mesh": 8.1}, "axial_b_MHz": {"HSE06": 0.39, "DD-PBE0": 0.4, "r²SCAN": 0.45, "PBEsol": 0.52, "PBEsol on the mesh": 0.52}, "principal_values_in_HSE06_MHz": [5.05, 3.92, 3.83], "axis_of_b_in_HSE06": "0.00 0.87 0.50", "quadrupole_coupling_eQVzz/h_MHz": {"HSE06": 13.7, "DD-PBE0": 13.8, "r²SCAN": 13.5, "PBEsol": 13.5, "PBEsol on the mesh": 13.3}, "η_in_HSE06": 0.17}, {"nucleus": "¹⁷O", "count": 6, "place_Å": "-1.62 2.80 2.33", "from_the_nearest_atom_with_the_most_spin_Å": 3.99, "neighbours": "4 Zn at 1.93 to 1.99 Å", "spin_on_each_atom": {"HSE06": 0.003, "DD-PBE0": 0.003, "r²SCAN": 0.003, "PBEsol": 0.005, "PBEsol on the mesh": 0.005}, "spin_in_its_sphere_in_HSE06": {"p": 0.002}, "isotropic_a_MHz": {"HSE06": -1.26, "DD-PBE0": -1.31, "r²SCAN": -1.73, "PBEsol": -2.46, "PBEsol on the mesh": -2.31}, "core's_part_of_a_in_HSE06_MHz": 0.15, "axial_b_MHz": {"HSE06": -0.31, "DD-PBE0": -0.32, "r²SCAN": -0.33, "PBEsol": -0.4, "PBEsol on the mesh": -0.4}, "principal_values_in_HSE06_MHz": [-1.89, -0.99, -0.91], "axis_of_b_in_HSE06": "-0.58 0.56 0.59", "quadrupole_coupling_eQVzz/h_MHz": {"HSE06": -0.37, "DD-PBE0": -0.37, "r²SCAN": -0.35, "PBEsol": -0.36, "PBEsol on the mesh": -0.36}, "η_in_HSE06": 0.65}, {"nucleus": "¹⁷O", "count": 6, "place_Å": "1.61 -2.81 -2.91", "from_the_nearest_atom_with_the_most_spin_Å": 4.36, "neighbours": "4 Zn at 1.90 to 2.00 Å", "spin_on_each_atom": {"HSE06": 0.003, "DD-PBE0": 0.003, "r²SCAN": 0.004, "PBEsol": 0.005, "PBEsol on the mesh": 0.005}, "spin_in_its_sphere_in_HSE06": {"p": 0.002}, "isotropic_a_MHz": {"HSE06": -1.07, "DD-PBE0": -1.1, "r²SCAN": -1.48, "PBEsol": -2.0, "PBEsol on the mesh": -1.73}, "core's_part_of_a_in_HSE06_MHz": 0.19, "axial_b_MHz": {"HSE06": -0.35, "DD-PBE0": -0.36, "r²SCAN": -0.4, "PBEsol": -0.47, "PBEsol on the mesh": -0.48}, "principal_values_in_HSE06_MHz": [-1.78, -0.74, -0.69], "axis_of_b_in_HSE06": "-0.15 0.80 0.58", "quadrupole_coupling_eQVzz/h_MHz": {"HSE06": -0.83, "DD-PBE0": -0.83, "r²SCAN": -0.8, "PBEsol": -0.81, "PBEsol on the mesh": -0.79}, "η_in_HSE06": 0.21}], "agreement_between_methods": {"about": "Each is against HSE06. The overlap is 1 − Σ|s − s′|/Σ(|s| + |s′|) over all atoms, and is 1 where their spins are the same. The counts and the mean are over the shells above that have a principal value of 5 MHz or more in HSE06, and the mean is of the changes' sizes, in the principal value whose axis lies nearest to that of HSE06's largest. DD-PBE0 has nearly HSE06's share of exact exchange in this host, so their agreement is little test.", "DD-PBE0": {"overlap_of_the_atoms'_spins": 1.0, "shells_with_the_same_sign_of_a": "5 of 5", "same_strongest_shell": true, "mean_change_in_the_largest_principal_value_percent": 3}, "r²SCAN": {"overlap_of_the_atoms'_spins": 0.97, "shells_with_the_same_sign_of_a": "4 of 5", "same_strongest_shell": true, "mean_change_in_the_largest_principal_value_percent": 45}, "PBEsol": {"overlap_of_the_atoms'_spins": 0.93, "shells_with_the_same_sign_of_a": "5 of 5", "same_strongest_shell": true, "mean_change_in_the_largest_principal_value_percent": 41}}, "host_crystal": {"space_group": "P6_3mc", "primitive_cell_Å": ["3.2354 0.0000 0.0000", "-1.6177 2.8020 0.0000", "0.0000 0.0000 5.2115"], "supercell_matrix": [[2, 4, -1], [1, -3, -1], [-4, -3, -1]], "nearest_image_Å": 12.4}, "run_times": ["a rough start in PBEsol or PBEsol+U, an HSE06 relaxation, and the couplings in HSE06 and then in the three other methods, and in PBEsol on a mesh, in VASP (140 atoms): 6,466 s on 32 vCPUs (AMD EPYC)."]}